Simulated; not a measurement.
{"formula": "Sc5ZrAu4", "space_group": "P4/mmm", "property": "Mössbauer parameters", "of": {"nucleus": "197Au"}, "method": {"name": "r²SCAN", "program": "dft", "known_error": "Those of linear gold(I) were 11 to 38% too small, and those of square-planar gold(III) up to 1.9 mm/s off, most of all where the measured one is near zero."}, "notes": ["Spin–orbit coupling is left out, which can move the gradients at and beside Au. In our tests it moved some heavy elements' by next to nothing, and Bi's in Bi₂Se₃ by over half.", "The line was fitted to shifts from −1.47 to +2.45 mm/s, so one outside that range may be further off."], "caution": "Some of these results are doubtful; see the notes after them.", "values": {"sites": {"Au1": {"isomer_shift_mm_per_s": null, "quadrupole_splitting_mm_per_s": -0.16, "Vzz_1e21_V_per_m2": -1.48, "asymmetry": 0, "Vzz_axis": "along c"}, "Au2": {"isomer_shift_mm_per_s": null, "quadrupole_splitting_mm_per_s": -0.99, "Vzz_1e21_V_per_m2": -9.31, "asymmetry": 0, "Vzz_axis": "along c"}}}, "structure": {"cell": {"a": 3.345, "c": 18.11}, "sites": [["Sc", "1a", 0, 0, 0], ["Sc", "2g", 0, 0, 0.19], ["Sc", "2g", 0, 0, 0.3801], ["Zr", "1d", 0.5, 0.5, 0.5], ["Au", "2h", 0.5, 0.5, 0.0949], ["Au", "2h", 0.5, 0.5, 0.2862]], "relaxed_in": "r²SCAN", "starting_structure": "a calculated one from the Alexandria database"}, "ground_state": {"method": "r²SCAN", "program": "dft", "energy_above_hull_meV_per_atom": 60, "magnetic_order": "none"}, "notes_on_the_results": {"notes": ["The parameters are for atoms at rest. Velocities are for the γ ray of 77.3 keV. The splitting has the sign of eQVzz, for the ground level's tabulated quadrupole moment Q of +547 mb (Stone, IAEA, INDC(NDS)-0833, 2021). A site's number counts its element's sites in the structure's order.", "At Au1 the isomer shift comes out as +5.75 mm/s.", "At Au1, a coarser mesh of k-points changes the quadrupole splitting by 0.02 mm/s.", "At Au2 the isomer shift comes out as +5.95 mm/s.", "By Löwdin's projections in the DFT code, Au1's d orbitals hold 9.60 electrons, and dxy + dx²−y² − (dxz + dyz)/2 − dz² is 0.00, with z along the axis of Vzz; Au2's d orbitals hold 9.60 electrons, and dxy + dx²−y² − (dxz + dyz)/2 − dz² is +0.01, with z along the axis of Vzz. These counts move charge from anions to cations, so they compare only between sites with like neighbours, and to about 0.03 electron. A positive imbalance makes Vzz more positive, but uneven p orbitals, which aren't counted, often outweigh it.", "The isomer shift is against a source in Pt, from the density at the nucleus by a straight line that is fitted to the measured shifts of 12 sites. It misses those by nearly a fifth of their range, so the shift isn't given as a value."]}, "run_times": {"this_property": ["r²SCAN single point with electric field gradients (10 atoms, 1,944 k-points): 70 s on 4 vCPUs (Intel Xeon).", "r²SCAN single point with electric field gradients on a coarser k-mesh as a check (10 atoms, 968 k-points): 45 s on 4 vCPUs (Intel Xeon).", "r²SCAN single point (10 atoms, 512 k-points): 33 s on 4 vCPUs (AMD EPYC).", "Together these used 9.9 vCPU-minutes."]}}